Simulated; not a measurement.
{"formula": "InNbF6", "space_group": "R-3m", "property": "band gap", "method": {"name": "HSE06, without phonons or spin–orbit coupling, but for the values that name the coupling", "program": "dft", "known_error": "We have no test on such crystals, and in our tests on other compounds of early transition metals HSE06 was usually wider than the measured gap, mostly an edge of absorption, by 0.4 to 1.0 eV."}, "notes": ["Coordinates of k are in the reciprocal axes of the conventional cell."], "structure": {"cell": {"a": 7.692, "c": 7.878}, "sites": [["In", "3a", 0, 0, 0], ["Nb", "3b", 0, 0, 0.5], ["F", "18h", 0.1157, 0.8843, 0.6424]], "relaxed_in": "r²SCAN", "starting_structure": "a calculated one from the Alexandria database"}, "values": {"band_gap_eV": 3.87, "gap_type": "direct", "valence_top_at": "zone-boundary point k = (0, 1, 0.5)", "conduction_bottom_at": "zone-boundary point k = (0, 1, 0.5)", "least_direct_gap_eV": 3.87, "band_gap_with_spin_orbit_eV": 3.84}, "ground_state": {"method": "r²SCAN", "program": "dft", "energy_above_hull_meV_per_atom": 10, "band_gap_eV": 3.13, "magnetic_order": "none"}, "notes_on_the_results": {"notes": ["The gap with spin–orbit coupling is HSE06's, less the 0.03 eV that the coupling takes from the gap in r²SCAN on this structure.", "The remaining notes are on the crystal's structure and ground state.", "The crystal lies 10 meV per atom above another structure of this formula, one from our own calculations in space group P2/c."]}, "run_times": {"this_property": ["HSE06 single point with band energies (8 atoms, 54 k-points, bands at 3 k-points): 9 s on 16 vCPUs (AMD EPYC).", "r²SCAN+SOC single point with band energies (8 atoms, 80 k-points, with a search for the band edges over many further k-points): 9 s on 16 vCPUs (AMD EPYC).", "Together these used 4.8 vCPU-minutes.", "Of these, the runs added for a study of the band edges with spin–orbit coupling (methods run: r²SCAN+SOC) used 2.4 vCPU-minutes.", "A calculation may also rest on runs that weren't added for it."]}}